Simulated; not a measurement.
{"material": "amorphous SiO₂/largely crystalline HfO₂ with an oxide layer of 75% Li and 25% Ta", "family": "dipole layers between amorphous silica and largely crystalline hafnia", "design": {"dopant": "Ta", "codopant": "Li", "share": 75}, "added_cations_1e14_per_cm2": {"Li": 5.44, "Ta": 1.81}, "method": "Learned potentials made this structure. NEP89 quenched the two films, and PET-MAD relaxed them, and then, with every mass set to 25 u, melted the middle of the stack at 5000 K, held it at 3200 K for 4.5 ps, cooled it to 1400 K in 9 ps and then to 100 K, and relaxed it. r²SCAN at 500 eV (PAW, Γ point, dipole correction) then relaxed it for up to 12 steps, towards 0.12 eV/Å. Atoms tagged 0 stayed where the potentials put them, and those tagged 2 moved as one body. The undoped stacks' and crystalline oxides' values were calculated beforehand in the DFT code, with the same PAW files. A threshold shift is the vacuum step of a blank, which is the same stack with a layer of HfO₂, less this stack's.", "check_against_measurements": "This method missed its check: for six elements, differences between mean shifts were 0.32 V off, where 0.25 was allowed and predicting no change gives 0.44. That supports a large change's direction, and not its size. The other quantities are unchecked. No measured shift was compared for Li.", "limits": "There is no silicon channel, gate metal or fixed charge, and the layer was put at the interface by hand. The potentials have no explicit long-range electrostatics. PET-MAD's energies favour large dipoles more than r²SCAN's do, so it probably exaggerates differences between layers. The slab's free faces can set its gap. The melt's height is fixed by an assumed volume for each oxide, which the added thickness mostly repeats.", "note": "This is one small glass. Its step scatters from glass to glass by 0.6 to 1.2 V, depending on the layer, so only the mean of many is a prediction. A state's shares are as the DFT code divides it among the atoms, and another division would give other shares.", "zero_of_the_shifts": "The blank only adds HfO₂ to HfO₂, which should shift nothing, yet its vacuum step lies 0.26 ± 0.05 V from that of the stack with no layer, for an unknown cause. So the zero of these shifts is unsure by about that much, and those from the blank were mostly more negative than the measured ones.", "threshold_shift_of_all_cells_V": {"mean": -0.899, "standard_error": 0.077, "cells": 127, "mean_from_the_stack_with_no_layer": -0.644}, "r2SCAN": {"vacuum_step_hafnia_less_silica_eV": 0.155, "slab_gap_eV": 3.706, "highest_filled_state_shares": {"O": 0.96, "Si": 0.0, "Hf": 0.04, "Li": 0.0, "Ta": 0.0}, "lowest_empty_state_shares": {"O": 0.31, "Si": 0.01, "Hf": 0.06, "Li": 0.01, "Ta": 0.61}, "threshold_shift_V": -1.795, "largest_force_left_eV_per_angstrom": 0.114, "dopants": {"Li": {"effective_coordination_number": 3.05, "oxygen_bond_angstrom": 1.948, "share_of_its_oxygens_on_Si": 0.53, "share_of_its_oxygens_on_Hf": 0.63}, "Ta": {"effective_coordination_number": 5.04, "oxygen_bond_angstrom": 1.946, "share_of_its_oxygens_on_Si": 0.33, "share_of_its_oxygens_on_Hf": 0.56}}, "Si_O_Si_bridges": 42, "oxygens_on_one_Si": 11, "O_O_bonds": 0}, "HSE06_on_that_structure": {"vacuum_step_hafnia_less_silica_eV": 0.066, "slab_gap_eV": 4.878}, "structure_from_the_learned_potentials": {"cell_angstrom": [10.5, 10.5, 28.0], "elements": "O O Si O Si O Si O O O O Si O Si O O Si O O O O O O Si O O O O Si O O O Si Si Si O O Si O O Si O Si O O Si Si O O Si O Si Si O Si Si O O O O O O O O O O O Si O O Si Si O O Hf Hf O O O Hf Hf O O O O Hf Hf O Hf O Hf Hf O O O O O O O Hf Hf O O O O O O O O O Hf Hf O O O Hf Hf O O Hf O Hf O O O O Hf O Hf Hf O Hf Hf O O O O O Hf O Hf O O O O Li Ta O O O O Li Ta Li O O O Li Li Li", "tags": "0000110011101101010100000011000010000101101100111010111101000110010010101112212211121221222121112122111121111221121212222122211122211222121212211111111111111111", "positions_angstrom": [[2.664, 7.051, 7.499], [5.564, 3.476, 7.971], [6.219, 0.589, 7.0], [2.446, 10.055, 8.91], [3.757, 4.119, 12.872], [7.178, 9.743, 10.079], [6.163, 3.412, 6.47], [1.375, 8.033, 5.466], [4.986, 4.002, 10.287], [4.613, 2.742, 12.453], [8.475, 6.027, 12.422], [8.824, 4.387, 7.288], [4.726, 5.412, 12.258], [2.353, 10.019, 14.051], [7.292, 1.156, 8.113], [6.594, 6.214, 10.11], [5.41, 6.345, 5.977], [4.112, 6.735, 9.99], [6.736, 7.254, 5.667], [7.141, 3.411, 11.936], [0.376, 8.959, 7.718], [8.032, 5.595, 7.968], [9.531, 3.603, 8.528], [0.558, 3.048, 8.55], [3.46, 4.846, 8.549], [6.916, 9.828, 6.266], [5.644, 5.559, 16.982], [1.763, 9.689, 12.537], [0.179, 8.973, 6.119], [4.008, 6.889, 5.282], [3.392, 2.081, 8.571], [5.607, 4.732, 5.653], [0.867, 3.858, 11.433], [7.649, 8.38, 6.458], [3.836, 6.4, 8.426], [9.908, 4.815, 6.148], [5.872, 1.86, 6.004], [0.925, 8.827, 11.476], [5.21, 6.528, 7.575], [1.652, 8.04, 10.198], [5.785, 2.848, 11.332], [7.77, 8.082, 8.068], [5.17, 5.747, 10.722], [9.056, 7.083, 10.044], [9.162, 8.438, 5.82], [3.307, 0.58, 7.948], [7.793, 6.769, 9.06], [0.133, 9.809, 10.337], [1.164, 3.08, 10.025], [0.934, 4.253, 6.042], [2.34, 4.077, 12.091], [4.21, 3.451, 8.834], [7.228, 0.766, 9.784], [4.657, 8.95, 16.67], [1.118, 9.189, 9.13], [4.975, 8.844, 15.082], [0.987, 2.714, 5.42], [2.962, 1.044, 14.259], [1.383, 4.032, 7.571], [1.86, 5.415, 5.409], [4.829, 0.07, 7.696], [0.24, 5.318, 11.156], [5.86, 1.606, 10.333], [2.594, 0.757, 6.493], [7.766, 3.491, 6.488], [5.634, 7.392, 14.85], [0.278, 0.039, 5.613], [2.464, 6.873, 5.879], [3.604, 9.0, 14.214], [0.528, 1.597, 7.802], [9.621, 6.467, 11.509], [1.073, 1.298, 6.272], [6.286, 4.656, 14.644], [10.352, 2.88, 12.244], [8.664, 4.749, 18.6], [2.412, 8.751, 22.297], [0.941, 8.754, 20.903], [8.982, 0.512, 13.618], [8.912, 8.762, 20.696], [2.414, 1.749, 22.296], [8.754, 8.614, 18.464], [10.337, 0.054, 18.99], [10.17, 8.536, 16.995], [1.266, 0.002, 22.717], [9.512, 0.772, 16.596], [2.413, 5.247, 22.294], [10.329, 3.5, 21.181], [4.623, 2.513, 16.579], [7.666, 5.253, 22.281], [3.711, 7.0, 22.667], [5.076, 7.002, 21.191], [5.675, 1.909, 18.166], [3.71, 0.0, 22.672], [9.977, 3.287, 19.084], [8.343, 4.098, 16.633], [2.1, 8.816, 17.946], [8.912, 1.752, 20.699], [7.38, 3.026, 18.756], [0.944, 5.25, 20.898], [5.074, 0.001, 21.194], [4.389, 5.364, 18.446], [5.962, 10.064, 14.648], [4.822, 0.184, 18.972], [2.692, 5.867, 17.736], [3.658, 8.755, 20.711], [8.804, 3.505, 14.219], [7.702, 8.851, 16.358], [7.096, 1.626, 16.606], [4.769, 3.462, 19.081], [6.188, 8.753, 20.898], [5.077, 3.501, 21.19], [10.14, 4.858, 15.556], [7.684, 10.423, 18.714], [6.19, 1.75, 20.904], [0.838, 6.47, 15.538], [10.331, 7.002, 21.18], [3.994, 8.905, 18.495], [8.963, 7.005, 22.649], [6.52, 10.5, 22.716], [7.665, 8.753, 22.282], [8.916, 5.254, 20.696], [7.101, 6.847, 16.177], [1.266, 3.502, 22.718], [8.961, 0.004, 22.659], [3.662, 1.748, 20.71], [2.1, 1.343, 17.257], [0.792, 10.307, 17.069], [10.302, 5.272, 17.514], [7.668, 1.75, 22.287], [10.328, 0.004, 21.184], [3.71, 3.497, 22.666], [7.822, 0.137, 15.354], [8.839, 1.498, 18.478], [6.19, 5.253, 20.896], [6.521, 3.505, 22.712], [1.268, 6.999, 22.712], [4.901, 7.191, 19.094], [8.961, 3.503, 22.652], [1.004, 6.936, 17.5], [3.662, 5.248, 20.71], [2.752, 2.492, 15.676], [0.944, 1.753, 20.902], [6.522, 7.004, 22.71], [7.849, 6.784, 18.155], [8.367, 1.413, 10.864], [5.074, 1.119, 13.895], [8.645, 2.091, 12.649], [6.964, 1.825, 14.025], [8.686, 6.349, 15.215], [10.398, 7.8, 12.169], [10.262, 7.226, 19.14], [4.716, 5.561, 15.194], [7.222, 3.278, 15.304], [2.307, 1.779, 19.226], [3.583, 4.114, 14.443], [1.054, 3.441, 15.484], [1.202, 9.792, 15.141], [10.054, 7.789, 15.064], [8.772, 9.1, 10.462], [7.249, 5.063, 13.092]]}, "structure_after_r2SCAN": {"cell_angstrom": [10.5, 10.5, 28.0], "elements": "O O Si O Si O Si O O O O Si O Si O O Si O O O O O O Si O O O O Si O O O Si Si Si O O Si O O Si O Si O O Si Si O O Si O Si Si O Si Si O O O O O O O O O O O Si O O Si Si O O Hf Hf O O O Hf Hf O O O O Hf Hf O Hf O Hf Hf O O O O O O O Hf Hf O O O O O O O O O Hf Hf O O O Hf Hf O O Hf O Hf O O O O Hf O Hf Hf O Hf Hf O O O O O Hf O Hf O O O O Li Ta O O O O Li Ta Li O O O Li Li Li", "tags": "0000110011101101010100000011000010000101101100111010111101000110010010101112212211121221222121112122111121111221121212222122211122211222121212211111111111111111", "positions_angstrom": [[2.664, 7.051, 7.499], [5.564, 3.476, 7.971], [6.219, 0.589, 7.0], [2.446, 10.055, 8.91], [3.764, 4.162, 12.818], [7.122, 9.754, 10.075], [6.163, 3.412, 6.47], [1.375, 8.033, 5.466], [4.993, 4.032, 10.257], [4.63, 2.794, 12.413], [8.564, 5.956, 12.362], [8.824, 4.387, 7.288], [4.725, 5.452, 12.219], [2.303, 10.09, 13.921], [7.292, 1.156, 8.113], [6.602, 6.243, 10.094], [5.41, 6.345, 5.977], [4.122, 6.764, 9.972], [6.736, 7.254, 5.667], [7.171, 3.472, 11.8], [0.376, 8.959, 7.718], [8.032, 5.595, 7.968], [9.531, 3.603, 8.528], [0.558, 3.048, 8.55], [3.46, 4.846, 8.549], [6.916, 9.828, 6.266], [5.548, 5.6, 16.808], [1.737, 9.777, 12.405], [0.179, 8.973, 6.119], [4.008, 6.889, 5.282], [3.392, 2.081, 8.571], [5.607, 4.732, 5.653], [0.9, 3.877, 11.385], [7.649, 8.38, 6.458], [3.836, 6.4, 8.426], [9.908, 4.815, 6.148], [5.872, 1.86, 6.004], [0.902, 8.842, 11.43], [5.21, 6.528, 7.575], [1.636, 8.039, 10.166], [5.8, 2.881, 11.29], [7.77, 8.082, 8.068], [5.179, 5.774, 10.699], [9.077, 7.101, 10.012], [9.162, 8.438, 5.82], [3.307, 0.58, 7.948], [7.803, 6.775, 9.057], [0.1, 9.811, 10.292], [1.187, 3.058, 10.002], [0.934, 4.253, 6.042], [2.384, 4.107, 11.987], [4.21, 3.451, 8.834], [7.208, 0.777, 9.773], [4.594, 8.983, 16.494], [1.112, 9.201, 9.118], [4.907, 8.884, 14.907], [0.987, 2.714, 5.42], [2.916, 1.108, 14.103], [1.383, 4.032, 7.571], [1.86, 5.415, 5.409], [4.829, 0.07, 7.696], [0.315, 5.35, 11.058], [5.842, 1.623, 10.308], [2.594, 0.757, 6.493], [7.766, 3.491, 6.488], [5.553, 7.429, 14.657], [0.278, 0.039, 5.613], [2.464, 6.873, 5.879], [3.521, 9.037, 14.069], [0.528, 1.597, 7.802], [9.675, 6.461, 11.444], [1.073, 1.298, 6.272], [6.176, 4.645, 14.464], [10.386, 2.922, 12.202], [8.562, 4.833, 18.402], [2.281, 8.824, 22.082], [0.811, 8.827, 20.689], [8.976, 0.525, 13.487], [8.782, 8.835, 20.482], [2.283, 1.822, 22.082], [8.646, 8.708, 18.274], [10.202, 0.096, 18.782], [10.042, 8.606, 16.767], [1.135, 0.075, 22.503], [9.39, 0.845, 16.402], [2.282, 5.32, 22.08], [10.199, 3.573, 20.967], [4.487, 2.523, 16.429], [7.536, 5.325, 22.066], [3.58, 7.072, 22.452], [4.945, 7.074, 20.977], [5.57, 1.951, 18.004], [3.579, 0.073, 22.457], [9.873, 3.372, 18.867], [8.247, 4.156, 16.444], [1.985, 8.887, 17.722], [8.782, 1.824, 20.484], [7.274, 3.106, 18.543], [0.814, 5.322, 20.684], [4.943, 0.074, 20.979], [4.256, 5.424, 18.25], [5.888, 10.099, 14.452], [4.685, 0.235, 18.768], [2.579, 5.933, 17.499], [3.528, 8.828, 20.496], [8.738, 3.544, 14.071], [7.57, 8.921, 16.218], [6.944, 1.67, 16.392], [4.656, 3.523, 18.874], [6.057, 8.825, 20.683], [4.946, 3.573, 20.976], [10.044, 4.935, 15.352], [7.554, 10.539, 18.513], [6.06, 1.822, 20.69], [0.731, 6.543, 15.305], [10.201, 7.074, 20.965], [3.866, 8.959, 18.301], [8.832, 7.077, 22.435], [6.389, 10.572, 22.501], [7.534, 8.825, 22.068], [8.785, 5.326, 20.482], [6.991, 6.917, 16.03], [1.135, 3.574, 22.503], [8.831, 0.077, 22.445], [3.531, 1.821, 20.496], [1.944, 1.423, 17.084], [0.673, 10.365, 16.886], [10.189, 5.365, 17.298], [7.537, 1.823, 22.072], [10.197, 0.077, 20.969], [3.58, 3.57, 22.452], [7.738, 0.171, 15.197], [8.738, 1.592, 18.293], [6.06, 5.325, 20.682], [6.39, 3.578, 22.498], [1.138, 7.071, 22.498], [4.773, 7.249, 18.882], [8.83, 3.576, 22.438], [0.89, 7.019, 17.272], [3.531, 5.32, 20.496], [2.642, 2.538, 15.525], [0.813, 1.825, 20.687], [6.391, 7.076, 22.496], [7.748, 6.861, 17.984], [8.379, 1.436, 10.766], [5.004, 1.142, 13.736], [8.656, 2.123, 12.565], [6.951, 1.847, 13.823], [8.554, 6.418, 15.054], [10.398, 7.808, 12.137], [10.156, 7.316, 18.921], [4.645, 5.61, 15.071], [7.141, 3.304, 15.152], [2.187, 1.871, 19.028], [3.503, 4.187, 14.369], [0.959, 3.521, 15.308], [1.123, 9.88, 14.973], [9.932, 7.841, 14.869], [8.735, 9.149, 10.501], [7.255, 5.087, 13.001]]}, "run_times": ["melt and quench of 2 cells with the learned potential PET-MAD, 64 runs (160 atoms): 2,686 to 5,239 s each on 4 vCPUs (AMD EPYC, Intel Xeon).", "r²SCAN relaxation, 127 runs (160 atoms): 99 to 911 s each on 16 vCPUs (AMD EPYC, Intel Xeon).", "HSE06 single point, 3 runs (160 atoms): 622 to 738 s each on 16 vCPUs (Intel Xeon)."]}